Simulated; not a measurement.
{"material": "Sr₀.₅Pb₀.₅SnO₃/BaHf₀.₂₅Ge₀.₇₅O₃ on KTaO₃(001)", "family": "junctions of perovskite oxides", "design": {"substrate": "KTaO3", "face": "001", "first": "Sr0.5Pb0.5SnO3", "second": "BaHf0.25Ge0.75O3"}, "junction": "Sr₀.₅Pb₀.₅SnO₃/BaHf₀.₂₅Ge₀.₇₅O₃ on KTaO₃(001)", "structure": "perovskite", "substrate": "KTaO₃", "face": "(001)", "method": {"program": "dft", "version": "0.2.0 for most permittivities and relaxations of superlattices", "settings": "PAW at 520 eV. Each layer is relaxed in r²SCAN as a strained bulk crystal. Its band edges are those of a dielectric-dependent hybrid, which is PBE0 with its share of exact exchange set once to the inverse of the layer's electronic permittivity in r²SCAN. r²SCAN adds the shifts from a finer k-mesh and from spin–orbit coupling. The potentials at the atoms of an r²SCAN superlattice line up the two layers, whose middles are held while the interfaces relax, and the barriers are the mean of its two interfaces'."}, "check_against_measurements": {"summary": "The barrier for holes was compared with five measured junctions (Schafranek et al., 2011; Treske et al., 2015; Baniecki et al., 2017; Kim et al., 2019; Hoffmann et al., 2026), which are too few for a verdict. Two of the five are photoemission values that their authors think 0.3 and 0.4 eV too small, and two more junctions were left out since laboratories disagree. Its mean error was 0.58 eV in a value, more than the measured values' mean size of 0.34 eV, and 0.43 eV in a change between two junctions, which beats predicting no change (0.73 eV) only through one of the five. Two barriers calculated as 1.1 eV were measured as 0.16 and 0.30 eV, and one calculated as −0.54 eV as 0.15 eV. HSE06, which hadn't been chosen beforehand, did better on the same five, with 0.37 eV in a value and 0.16 eV in a change. The barrier for electrons did worse than predicting no change, with a mean error of 1.2 eV on six junctions, whose values were derived from valence offsets and gaps, or from tunnelling fits that their authors call underestimates (Kim et al., 2017 and 2019; Cho et al., 2021). Alloys and the gaps are unchecked.", "properties": {"barrier for holes": {"bar": "missed, with too few cases, an error in a change of 0.43 eV, against a bar of 0.35 and 0.73 for predicting no change, and an error in a value of 0.58 eV, against a bar of 0.17", "least_change_taken_as_resolved": "0.75 eV"}}, "failed": {"barrier for electrons": "an error in a change of 0.83 eV, against a bar of 0.13 and 0.27 for predicting no change"}}, "warnings": "An alloy is one small ordered cell, the interfaces are undoped, and the atoms don't vibrate. Whether a layer could be grown, or would relax its strain, separate or take another structure, is untested. Each bulk layer keeps a centre of inversion, so a ferroelectric is calculated unpolarised. The superlattice's free planes can polarise. In five junctions with a titanate, barring their moves in the plane changed the r²SCAN line-up by up to 0.05 eV. Relaxed in the DFT code's r²SCAN, eleven alloys' lattice constants lay from 0.1% below to 0.8% above the interpolated ones, so an alloy's strains can be out by that much. Two B cations in equal amounts are in rock-salt order, whose gap may be far from a random alloy's. The layers share an AO plane at one interface and a BO₂ plane at the other, and the barriers are the mean of the two. Those planes leave no charge even where the cations' valences differ, so any electron gas is left out.", "definitions": "The barrier for electrons is the second layer's conduction edge less the first's, and that for holes is the first's valence edge less the second's. Of the four methods, the last is the result, and the only one that the check against measurements speaks of. The substrate only sets the lattice in the plane. Strain is positive under tension, against a lattice that in an alloy is interpolated linearly between calculated ones.", "barriers_from_the_first_layer_into_the_second_eV": {"r²SCAN": {"electrons": -0.55, "holes": 0.352}, "HSE06": {"electrons": -0.465, "holes": 0.658}, "dielectric-dependent hybrid": {"electrons": -0.468, "holes": 0.645}, "that hybrid with spin–orbit coupling": {"electrons": -0.456, "holes": 0.651}}, "calculated_alignment": "staggered (type II)", "layers": [{"material": "Sr₀.₅Pb₀.₅SnO₃", "is_an_ordered_model_of_an_alloy": true, "strains_along_the_cell_vectors_in_the_plane_percent": [-1.71, -1.71], "principal_strains_in_the_plane_percent": [-1.71, -1.71], "strain_along_the_growth_percent": 1.72, "mean_bonds_A": {"Sn–O": 2.054}, "mean_B_O_B_angles_degrees": {"in the plane": 156.8, "across the plane": 162.4}, "electronic_permittivity_r2scan": 4.71, "share_of_exact_exchange": 0.212, "orbitals_of_the_edges_r2scan": {"valence": {"O 2s": 0.009, "O 2p": 0.683, "Sn 5p": 0.017, "Pb 6s": 0.29}, "conduction": {"O 2s": 0.151, "O 2p": 0.251, "Sn 5s": 0.536, "Sr 5s": 0.016, "Pb 6s": 0.042}}, "gap_eV": {"r²SCAN": 2.336, "HSE06": 2.986, "dielectric-dependent hybrid": 3.392, "that hybrid with spin–orbit coupling": 3.373}, "structure_before_relaxing_A": {"symbols": ["O", "O", "O", "O", "O", "O", "O", "O", "O", "O", "O", "O", "Sn", "Sn", "Sn", "Sn", "Sr", "Pb", "Sr", "Pb"], "cell": [[5.643, 0.0, 0.0], [0.0, 5.643, 0.0], [0.0, 0.0, 8.203308]], "positions": [[1.269675, 1.551825, -0.205083], [4.091175, 1.269675, 0.205083], [1.551825, 4.373325, -0.205083], [4.373325, 4.091175, 0.205083], [0.28215, 0.0, 2.050827], [2.53935, 2.8215, 2.050827], [1.269675, 1.551825, 4.306737], [4.091175, 1.269675, 3.896571], [1.551825, 4.373325, 4.306737], [4.373325, 4.091175, 3.896571], [-0.28215, 0.0, 6.152481], [3.10365, 2.8215, 6.152481], [0.0, 0.0, 0.0], [2.8215, 2.8215, 0.0], [0.0, 0.0, 4.101654], [2.8215, 2.8215, 4.101654], [2.8215, 0.0, 2.050827], [0.0, 2.8215, 2.050827], [2.8215, 0.0, 6.152481], [0.0, 2.8215, 6.152481]]}, "structure_after_relaxing_A": {"symbols": ["O", "O", "O", "O", "O", "O", "O", "O", "O", "O", "O", "O", "Sn", "Sn", "Sn", "Sn", "Sr", "Pb", "Sr", "Pb"], "cell": [[5.643, 0.0, 0.0], [0.0, 5.643, 0.0], [0.0, 0.0, 8.25855]], "positions": [[1.197929, 1.622933, 7.978097], [3.973208, 1.155487, 0.185172], [1.669792, 4.487513, 8.073378], [4.445071, 4.020067, 0.280453], [0.306639, 0.077676, 2.064638], [2.500229, 2.831061, 2.064638], [1.197929, 1.622933, 4.409728], [3.973208, 1.155487, 3.944103], [1.669792, 4.487513, 4.314447], [4.445071, 4.020067, 3.848822], [5.336361, -0.077676, 6.193913], [3.142771, 2.811939, 6.193913], [0.0, -0.0, -0.0], [2.8215, 2.8215, 0.0], [0.0, -0.0, 4.129275], [2.8215, 2.8215, 4.129275], [2.85455, -0.130983, 2.064638], [0.011729, 2.715049, 2.064638], [2.78845, 0.130983, 6.193913], [-0.011729, 2.927951, 6.193913]]}}, {"material": "BaHf₀.₂₅Ge₀.₇₅O₃", "is_an_ordered_model_of_an_alloy": true, "strains_along_the_cell_vectors_in_the_plane_percent": [0.18, 0.18], "principal_strains_in_the_plane_percent": [0.18, 0.18], "strain_along_the_growth_percent": -0.23, "mean_bonds_A": {"Hf–O": 2.089, "Ge–O": 1.96}, "mean_B_O_B_angles_degrees": {"in the plane": 180.0, "across the plane": 180.0}, "electronic_permittivity_r2scan": 4.62, "share_of_exact_exchange": 0.216, "orbitals_of_the_edges_r2scan": {"valence": {"O 2p": 1.0}, "conduction": {"O 2s": 0.18, "O 2p": 0.23, "Hf 6s": 0.045, "Ge 4s": 0.516, "Ba 5s": 0.005, "Ba 6s": 0.017}}, "gap_eV": {"r²SCAN": 2.138, "HSE06": 3.179, "dielectric-dependent hybrid": 3.569, "that hybrid with spin–orbit coupling": 3.569}, "structure_before_relaxing_A": {"symbols": ["O", "O", "O", "O", "O", "O", "O", "O", "O", "O", "O", "O", "Hf", "Ge", "Ge", "Ge", "Ba", "Ba", "Ba", "Ba"], "cell": [[5.643, 0.0, 0.0], [0.0, 5.643, 0.0], [0.0, 0.0, 7.957527]], "positions": [[1.269675, 1.551825, -0.198945], [4.091175, 1.269675, 0.198945], [1.551825, 4.373325, -0.198945], [4.373325, 4.091175, 0.198945], [0.282141, 0.0, 1.989382], [2.539359, 2.8215, 1.989382], [1.269675, 1.551825, 4.177708], [4.091175, 1.269675, 3.779819], [1.551825, 4.373325, 4.177708], [4.373325, 4.091175, 3.779819], [-0.282141, 0.0, 5.968145], [3.103641, 2.8215, 5.968145], [0.0, 0.0, 0.0], [2.8215, 2.8215, 0.0], [0.0, 0.0, 3.978764], [2.8215, 2.8215, 3.978764], [2.8215, 0.0, 1.989382], [0.0, 2.8215, 1.989382], [2.8215, 0.0, 5.968145], [0.0, 2.8215, 5.968145]]}, "structure_after_relaxing_A": {"symbols": ["O", "O", "O", "O", "O", "O", "O", "O", "O", "O", "O", "O", "Hf", "Ge", "Ge", "Ge", "Ba", "Ba", "Ba", "Ba"], "cell": [[5.643, 0.0, 0.0], [0.0, 5.643, 0.0], [0.000139, 9.8e-05, 7.947904]], "positions": [[1.479114, 1.479042, 7.947926], [4.164031, 1.478957, -0.000133], [1.479108, 4.164141, 7.948037], [4.164025, 4.164056, -2.2e-05], [-6.3e-05, 1.8e-05, 2.084562], [2.821688, 2.821521, 2.06977], [1.404199, 1.404348, 3.973922], [4.238867, 1.404115, 3.974085], [1.404272, 4.238983, 3.973819], [4.23894, 4.23875, 3.973982], [5.643202, 8e-05, 5.863342], [2.821451, 2.821577, 5.878134], [0.0, 0.0, -0.0], [2.8215, 2.8215, -0.0], [6.9e-05, 4.9e-05, 3.973952], [2.821569, 2.821549, 3.973952], [2.821523, 5.2e-05, 2.057125], [3.7e-05, 2.821485, 2.05709], [2.821616, 4.6e-05, 5.890779], [0.000102, 2.821612, 5.890814]]}}], "superlattice": {"thicknesses_A": {"BaHf₀.₂₅Ge₀.₇₅O₃": 21.9, "Sr₀.₅Pb₀.₅SnO₃": 26.8}, "atoms_held": [1, 3, 6, 8, 11, 14, 17, 20, 23, 26, 29, 31, 34, 36, 39, 42, 45, 48, 51, 53, 56, 59, 63, 66, 70, 73, 76, 79, 82, 85, 89, 92, 95, 98, 102, 105, 108, 111, 115, 118], "structure_before_relaxing_A": {"symbols": ["O", "O", "O", "O", "O", "O", "O", "O", "O", "O", "O", "O", "O", "O", "O", "O", "O", "O", "O", "O", "O", "O", "O", "O", "O", "O", "O", "O", "O", "O", "O", "O", "O", "Hf", "Hf", "Hf", "Ge", "Ge", "Ge", "Ge", "Ge", "Ge", "Ge", "Ge", "Ba", "Ba", "Ba", "Ba", "Ba", "Ba", "Ba", "Ba", "Ba", "Ba", "Ba", "O", "O", "O", "O", "O", "O", "O", "O", "O", "O", "O", "O", "O", "O", "O", "O", "O", "O", "O", "O", "O", "O", "O", "O", "O", "O", "O", "O", "O", "O", "O", "O", "O", "O", "O", "O", "O", "O", "O", "Sn", "Sn", "Sn", "Sn", "Sn", "Sn", "Sn", "Sn", "Sn", "Sn", "Sn", "Sn", "Sn", "Sr", "Sr", "Sr", "Pb", "Pb", "Pb", "Sr", "Sr", "Sr", "Sr", "Pb", "Pb", "Pb"], "cell": [[5.643, 0.0, 0.0], [0.0, 5.643, 0.0], [0.000382, 0.00027, 48.697024]], "positions": [[1.478975, 1.478944, 2.2e-05], [1.479114, 1.479042, 7.947926], [1.479253, 1.47914, 15.89583], [4.16417, 1.479055, 7.947771], [4.164309, 1.479153, 15.895675], [1.478969, 4.164043, 0.000133], [1.479108, 4.164141, 7.948037], [1.479247, 4.164239, 15.895941], [4.164164, 4.164154, 7.947882], [4.164303, 4.164252, 15.895786], [5.642937, 1.8e-05, 2.084562], [5.643076, 0.000116, 10.032466], [0.000215, 0.000214, 17.98037], [2.821688, 2.821521, 2.06977], [2.821827, 2.821619, 10.017674], [2.821966, 2.821717, 17.965578], [1.404199, 1.404348, 3.973922], [1.404338, 1.404446, 11.921826], [1.404477, 1.404544, 19.86973], [4.238867, 1.404115, 3.974085], [4.239006, 1.404213, 11.921989], [4.239145, 1.404311, 19.869893], [1.404272, 4.238983, 3.973819], [1.404411, 4.239081, 11.921723], [1.40455, 4.239179, 19.869627], [4.23894, 4.23875, 3.973982], [4.239079, 4.238848, 11.921886], [4.239218, 4.238946, 19.86979], [0.000202, 8e-05, 5.863342], [0.000341, 0.000178, 13.811246], [2.821451, 2.821577, 5.878134], [2.82159, 2.821675, 13.826038], [2.821729, 2.821773, 21.773942], [0.0, 0.0, 0.0], [0.000139, 9.8e-05, 7.947904], [0.000278, 0.000196, 15.895808], [2.821639, 2.821598, 7.947904], [2.821778, 2.821696, 15.895808], [6.9e-05, 4.9e-05, 3.973952], [0.000208, 0.000147, 11.921856], [0.000347, 0.000245, 19.86976], [2.821569, 2.821549, 3.973952], [2.821708, 2.821647, 11.921856], [2.821847, 2.821745, 19.86976], [2.821523, 5.2e-05, 2.057125], [2.821662, 0.00015, 10.005029], [2.821801, 0.000248, 17.952933], [3.7e-05, 2.821485, 2.05709], [0.000176, 2.821583, 10.004994], [0.000315, 2.821681, 17.952898], [2.821616, 4.6e-05, 5.890779], [2.821755, 0.000144, 13.838683], [0.000102, 2.821612, 5.890814], [0.000241, 2.82171, 13.838718], [0.00038, 2.821808, 21.786622], [1.198311, 1.623202, 23.64092], [1.198311, 1.623202, 31.89947], [1.198311, 1.623202, 40.15802], [3.97359, 1.155756, 24.106545], [3.97359, 1.155756, 32.365095], [3.97359, 1.155756, 40.623645], [3.973208, 1.155487, 0.185172], [1.670174, 4.487782, 23.736201], [1.670174, 4.487782, 31.994751], [1.670174, 4.487782, 40.253301], [4.445453, 4.020336, 24.201826], [4.445453, 4.020336, 32.460376], [4.445453, 4.020336, 40.718926], [4.445071, 4.020067, 0.280453], [0.307021, 0.077945, 25.986011], [0.307021, 0.077945, 34.244561], [0.307021, 0.077945, 42.503111], [2.500611, 2.83133, 25.986011], [2.500611, 2.831331, 34.244561], [2.500611, 2.83133, 42.503111], [1.198311, 1.623202, 28.331101], [1.198311, 1.623202, 36.589651], [1.198311, 1.623202, 44.848201], [3.97359, 1.155756, 27.865476], [3.97359, 1.155756, 36.124026], [3.97359, 1.155756, 44.382576], [1.670174, 4.487782, 28.23582], [1.670174, 4.487782, 36.49437], [1.670174, 4.487782, 44.75292], [4.445453, 4.020336, 27.770195], [4.445453, 4.020336, 36.028745], [4.445453, 4.020336, 44.287295], [5.336743, 5.565594, 21.856736], [5.336743, 5.565593, 30.115286], [5.336743, 5.565594, 38.373836], [5.336743, 5.565594, 46.632386], [3.143153, 2.812209, 30.115286], [3.143153, 2.812208, 38.373836], [3.143153, 2.812208, 46.632386], [0.000382, 0.000269, 23.921373], [0.000382, 0.000269, 32.179923], [0.000382, 0.000269, 40.438473], [2.821882, 2.82177, 23.921373], [2.821882, 2.82177, 32.179923], [2.821882, 2.82177, 40.438473], [2.8215, 2.8215, -0.0], [0.000382, 0.000269, 28.050648], [0.000382, 0.000269, 36.309198], [0.000382, 0.000269, 44.567748], [2.821882, 2.82177, 28.050648], [2.821882, 2.82177, 36.309198], [2.821882, 2.82177, 44.567748], [2.854932, 5.512286, 25.986011], [2.854932, 5.512286, 34.244561], [2.854932, 5.512286, 42.503111], [0.012111, 2.715319, 25.986011], [0.012111, 2.715319, 34.244561], [0.012111, 2.715319, 42.503111], [2.788832, 0.131252, 21.856736], [2.788832, 0.131252, 30.115286], [2.788832, 0.131252, 38.373836], [2.788832, 0.131252, 46.632386], [5.631653, 2.928221, 30.115286], [5.631653, 2.928221, 38.373836], [5.631653, 2.928221, 46.632386]]}, "structure_after_relaxing_A": {"symbols": ["O", "O", "O", "O", "O", "O", "O", "O", "O", "O", "O", "O", "O", "O", "O", "O", "O", "O", "O", "O", "O", "O", "O", "O", "O", "O", "O", "O", "O", "O", "O", "O", "O", "Hf", "Hf", "Hf", "Ge", "Ge", "Ge", "Ge", "Ge", "Ge", "Ge", "Ge", "Ba", "Ba", "Ba", "Ba", "Ba", "Ba", "Ba", "Ba", "Ba", "Ba", "Ba", "O", "O", "O", "O", "O", "O", "O", "O", "O", "O", "O", "O", "O", "O", "O", "O", "O", "O", "O", "O", "O", "O", "O", "O", "O", "O", "O", "O", "O", "O", "O", "O", "O", "O", "O", "O", "O", "O", "O", "Sn", "Sn", "Sn", "Sn", "Sn", "Sn", "Sn", "Sn", "Sn", "Sn", "Sn", "Sn", "Sn", "Sr", "Sr", "Sr", "Pb", "Pb", "Pb", "Sr", "Sr", "Sr", "Sr", "Pb", "Pb", "Pb"], "cell": [[5.643, 0.0, 0.0], [0.0, 5.643, 0.0], [0.000382, 0.00027, 48.697024]], "positions": [[1.3052, 1.550373, -0.148433], [1.479114, 1.479042, 7.947926], [1.476326, 1.481567, 15.898002], [4.16417, 1.479055, 7.947771], [4.163, 1.480348, 15.903298], [1.587139, 4.397509, -0.129824], [1.479108, 4.164141, 7.948037], [1.477658, 4.163729, 15.897263], [4.164164, 4.164154, 7.947882], [4.163999, 4.162203, 15.903025], [5.680473, 0.008807, 2.112801], [5.643076, 0.000116, 10.032466], [0.005595, -0.002911, 17.991722], [2.782513, 2.817986, 2.137337], [2.821827, 2.821619, 10.017674], [2.805744, 2.821923, 17.973355], [1.418828, 1.402613, 4.017626], [1.404338, 1.404446, 11.921826], [1.408293, 1.36076, 19.921234], [4.24487, 1.408385, 3.990455], [4.239006, 1.404213, 11.921989], [4.218099, 1.410826, 19.871689], [1.395959, 4.230817, 4.01208], [1.404411, 4.239081, 11.921723], [1.42894, 4.236544, 19.918837], [4.230201, 4.235736, 3.986486], [4.239079, 4.238848, 11.921886], [4.212338, 4.269857, 19.873597], [-0.004826, -0.00122, 5.873182], [0.000341, 0.000178, 13.811246], [2.82728, 2.822008, 5.907779], [2.82159, 2.821675, 13.826038], [2.8696, 2.807456, 21.740551], [-0.012555, 0.012865, -0.043347], [0.000139, 9.8e-05, 7.947904], [-0.001081, -8.3e-05, 15.903817], [2.821639, 2.821598, 7.947904], [2.820244, 2.822173, 15.887352], [0.00752, -0.000604, 3.985613], [0.000208, 0.000147, 11.921856], [-0.004343, 0.011048, 19.898105], [2.811196, 2.818654, 4.016728], [2.821708, 2.821647, 11.921856], [2.840239, 2.838983, 19.865158], [2.827433, -0.003424, 2.099314], [2.821662, 0.00015, 10.005029], [2.817021, 0.004222, 17.961119], [-0.004087, 2.817137, 2.099511], [0.000176, 2.821583, 10.004994], [0.004031, 2.822473, 17.967506], [2.824406, -0.0009, 5.908717], [2.821755, 0.000144, 13.838683], [-0.003606, 2.821687, 5.909264], [0.000241, 2.82171, 13.838718], [0.005992, 2.83149, 21.773697], [1.196615, 1.621364, 23.817281], [1.198311, 1.623202, 31.89947], [1.201182, 1.620119, 40.158857], [3.983499, 1.140782, 23.9188], [3.97359, 1.155756, 32.365095], [3.973435, 1.157597, 40.607025], [4.073273, 1.279934, 0.020321], [1.686531, 4.483431, 23.746114], [1.670174, 4.487782, 31.994751], [1.665086, 4.484597, 40.247558], [4.448172, 4.011381, 24.043381], [4.445453, 4.020336, 32.460376], [4.438301, 4.027197, 40.704991], [4.367265, 4.093903, 0.067406], [0.219873, 0.078862, 25.960369], [0.307021, 0.077945, 34.244561], [0.289461, 0.078852, 42.480216], [2.568126, 2.82967, 25.956879], [2.500611, 2.831331, 34.244561], [2.516945, 2.829282, 42.483611], [1.16862, 1.652199, 28.248776], [1.198311, 1.623202, 36.589651], [1.164, 1.652809, 44.77434], [3.944209, 1.126328, 27.876579], [3.97359, 1.155756, 36.124026], [3.953997, 1.124682, 44.393914], [1.688748, 4.507923, 28.178179], [1.670174, 4.487782, 36.49437], [1.702413, 4.512448, 44.691933], [4.477383, 3.988178, 27.813456], [4.445453, 4.020336, 36.028745], [4.488167, 3.975236, 44.333628], [5.560609, 5.632992, 21.761813], [5.359788, 5.567469, 30.108468], [5.336743, 5.565594, 38.373836], [5.439328, 5.569511, 46.586747], [3.125644, 2.809468, 30.106888], [3.143153, 2.812208, 38.373836], [3.093803, 2.826365, 46.580722], [0.020941, -0.01787, 23.880736], [0.000382, 0.000269, 32.179923], [-0.00385, -0.000666, 40.423895], [2.825273, 2.806491, 23.870645], [2.821882, 2.82177, 32.179923], [2.824911, 2.823286, 40.425714], [2.826418, 2.839131, -0.030658], [-0.008599, -0.005485, 28.035926], [0.000382, 0.000269, 36.309198], [0.010907, -0.004139, 44.532513], [2.834052, 2.824456, 28.031795], [2.821882, 2.82177, 36.309198], [2.814231, 2.813389, 44.538635], [2.85263, 5.539655, 25.922405], [2.854932, 5.512286, 34.244561], [2.850487, 5.515981, 42.480113], [0.080812, 2.689499, 25.951718], [0.012111, 2.715319, 34.244561], [0.026792, 2.70683, 42.491227], [2.824652, 0.01976, 21.709323], [2.787711, 0.125232, 30.102242], [2.788832, 0.131252, 38.373836], [2.80731, 0.090789, 46.619381], [5.621361, 2.929642, 30.090911], [5.631653, 2.928221, 38.373836], [5.571408, 2.920612, 46.599194]]}}, "run_times": ["r²SCAN relaxation of a strained layer in the DFT code, 4 runs (20 atoms): 50 to 107 s each on 16 vCPUs (Intel Xeon).", "r²SCAN bands and permittivity of a strained layer in the DFT code, 2 runs (20 atoms): 161 to 234 s each on 16 vCPUs (AMD EPYC, Intel Xeon).", "r²SCAN, HSE06, dielectric-dependent hybrid and spin–orbit levels of a strained layer in the DFT code, 2 runs (20 atoms): 199 to 277 s each on 16 vCPUs (Intel Xeon).", "r²SCAN relaxation of the superlattice (120 atoms): 421 s on 16 vCPUs (Intel Xeon)."]}